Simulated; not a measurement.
{"formula": "MnNi6Al", "space_group": "P4/mmm", "property": "optical response and colour of a metal", "method": {"name": "r²SCAN", "program": "dft", "known_error": "In our tests on 21 metals, its reflectance near 633 nm missed the measured one by 4 percentage points in the median, but by 19 to 28 in copper, TiN and AuAl₂, and in an earlier test by 38 in VN."}, "notes": ["The spectrum is that of independent particles, without local fields or spin–orbit coupling. The free electrons' damping isn't calculated, but taken as 0.1 eV. The transitions between bands are smeared by 0.1 eV, and their lifetimes, which would smooth peaks and dips, are left out.", "A reflectance is a flat surface's at normal incidence, and the colour is that of its mirror reflection in daylight. They and ε are means over polarisations. The film is free-standing and has that mean ε, and the sunlight is AM1.5G. The sphere is far smaller than the wavelength, and a value for a range is a mean over photon energy.", "These are the figures of the magnetic order that is given, and can change much with that order. The plasma energy and colour can be far off if the moments are false.", "The lowest plasmon is taken as the first energy at which ε₁ rises through zero with an ε₂ under 2, or under 5 if that zero is sharp. The strongest peak of energy loss can lie far higher. Over 8 eV ε₁ often grazes zero, so the plasmon can be many eV wide, and another zero could have counted. Its energy hasn't been tested against measurement.", "The remaining notes are on the crystal's structure and ground state.", "r²SCAN can give a metal moments that are too large, or that the real one lacks, and can choose the wrong order."], "structure": {"cell": {"a": 5.004, "c": 3.535}, "sites": [["Mn", "1a", 0, 0, 0], ["Ni", "2f", 0, 0.5, 0], ["Ni", "4k", 0.251, 0.251, 0.5], ["Al", "1c", 0.5, 0.5, 0]], "relaxed_in": "r²SCAN", "starting_structure": "a calculated one from the Alexandria database"}, "values": {"unscreened_plasma_energy_of_free_electrons_eV": 5.25, "polarisation_of_plasmon_and_onset": "none, as they are those of the mean ε", "lowest_plasmon_eV": 11.69, "interband_onset_eV": null, "reflectance_percent": {"450 nm": 62, "550 nm": 64, "633 nm": 63, "650 nm": 63}, "permittivity_at_633_nm": {"ε1": -4.9, "ε2": 30}, "interband_ε2": {"0.5 eV": 37, "0.75 eV": 43, "1 eV": 35, "1.25 eV": 29, "1.5 eV": 22, "2 eV": 29, "3 eV": 13, "5 eV": 6.8}, "plasmonic_quality_−ε1/ε2_at_633_nm": 0.16, "colour_CIELAB": {"L*": 84, "a*": -1, "b*": 1, "C*": 1}, "sunlight_absorbed_by_an_opaque_piece_percent": 36, "daylight_through_a_10_nm_film_percent": 17, "width_of_hyperbolic_range_eV": 0.0, "absorption_of_a_small_sphere_in_water_um2_per_um3": {"400 to 700 nm": 13, "700 to 1350 nm": 4.8}, "mean_interband_ε2_from_800_to_2500_nm": 33}, "ground_state": {"method": "r²SCAN", "program": "dft", "energy_above_hull_meV_per_atom": 11, "magnetic_order": "ferromagnetic"}, "notes_on_the_results": {"notes": ["The free electrons' plasma energy is 5.25 eV (5.2 across c and 5.3 along c). The mean ε₁ first rises through zero at 1.49 eV, but with an ε₂ of 23 that is too damped to count as a plasmon. The lowest zero that is sharp, or has little loss, is the plasmon at 11.69 eV.", "Up to 8 eV, the mean ε₂ of the transitions between bands has local peaks of 32 at 1.8 eV and 7.7 at 5.3 eV. It is already over 1 at 0.3 eV, the lowest energy that is looked at, so no onset is given. A clear window, in which it stays under 1 just above the plasmon, is looked for only where the plasmon lies under 5 eV.", "Between 0.5 and 5 eV, a small sphere of it in water absorbs with its most prominent peak at 1.48 eV, where its cross-section for each volume is 6.8 μm² per μm³ and ε is −3.6 + 23i for the polarisation that absorbs most. By 5 eV that cross-section has risen further, to 65. The sphere's plasmon needs ε₁ near −3.5 and a small ε₂.", "From 1.47 eV to 1.55 eV, ε₁ is negative for one polarisation and positive for another, and that is the widest of several such stretches. But to count as hyperbolic it has to be larger in size than ε₂ in both, and no such range is 0.05 eV wide. Within that stretch it comes nearest at 1.51 eV, where ε is 2.1 + 23i across c and −2.0 + 23i along c."]}, "run_times": {"this_property": ["r²SCAN single point with independent-particle optics (8 atoms, 980 k-points, 490-point k-mesh for the optics, 134 bands, k·p interpolation between the k-points, spin-polarised): 3.5 min on 4 vCPUs (AMD EPYC)."]}}